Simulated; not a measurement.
{"formula": "CaMnO3", "space_group": "I4/mmm", "property": "relaxed structure and formation energy", "method": {"name": "r²SCAN+U (U = 1.7 eV on Mn)", "program": "dft", "known_error": "On oxides and halides with a U in our tests, it missed measured formation enthalpies by 0.03 eV per atom and volumes by 1% on average. Its competing phases and elements may have used any of our builds. Put on one zero, their energies agreed within 0.13 meV per atom in nine of ten, but about one magnetic run in fifty ended in another state."}, "notes": ["A learned potential took the relaxation's first steps, and DFT finished it. No distortion of lower symmetry was looked for, except any that an order of spins or orbitals brings, so the crystal may be unstable against one.", "The hull is built from a list of measured and predicted phases of these elements, in the same method. Most of those were relaxed by a learned potential and then loosely by DFT, which in a few left the potential's cell as it was.", "The energies of the metals with a U, and of O₂, F₂ and Cl₂, each have a shift that is fitted to measured formation enthalpies.", "A label such as Ca1 counts that element's sites, in the structure's order.", "The formation energy is relative to fcc Ca, Mn's fitted energy and O₂'s fitted energy.", "Its gap is called direct or indirect in the zone of the magnetic cell, which is twice as large as the crystal's primitive cell and folds its bands.", "In our tests on oxides, the gap in r²SCAN with a U missed measured ones by 0.5 eV on average, and was about as often too wide as too narrow.", "r²SCAN+U can choose the wrong magnetic order, or give one to a crystal that really has none."], "structure": {"cell": {"a": 7.479, "c": 7.388}, "sites": [["Ca", "2a", 0, 0, 0], ["Ca", "2b", 0, 0, 0.5], ["Ca", "4c", 0, 0.5, 0], ["Mn", "8f", 0.25, 0.25, 0.25], ["O", "8h", 0.2154, 0.2154, 0], ["O", "16n", 0, 0.2523, 0.2885]], "relaxed_in": "r²SCAN+U (U = 1.7 eV on Mn)", "before_relaxation": {"source": "a calculated one from the Open Quantum Materials Database", "space_group": "I4/mmm", "cell": {"a": 7.523, "c": 7.438}, "sites": [["Ca", "2a", 0, 0, 0], ["Ca", "2b", 0, 0, 0.5], ["Ca", "4c", 0, 0.5, 0], ["Mn", "8f", 0.25, 0.25, 0.25], ["O", "8h", 0.2106, 0.2106, 0], ["O", "16n", 0, 0.2531, 0.2956]]}}, "values": {"formation_energy_eV_per_atom": -2.523, "energy_above_hull_meV_per_atom": 32, "band_gap_eV": 1.14, "gap_is_direct": true, "least_direct_gap_eV": 1.14, "density_g_per_cm3": 4.6, "volume_Å3_per_atom": 10.33, "magnetic_order": "antiferromagnetic", "kind_of_order_is_decided_in_this_method": true, "net_moment_μB_per_formula_unit": 0.0, "dimensions_of_bonding": 3, "is_polar": false, "nearest_neighbours_Å": {"Mn–O": 1.88, "Ca–O": 2.28}, "neighbours": {"Ca1": "12 O (4 at 2.28 and 8 at 2.85 Å) [distorted CaO₁₂ cuboctahedron]", "Ca2": "8 O at 2.45 Å [CaO₈ cube; 4 more O at 3.01 Å]", "Ca3": "12 O (4 at 2.42, 4 at 2.67 and 4 at 2.82 Å)", "Mn": "6 O (2 at 1.88 and 4 at 1.89 Å) [MnO₆ octahedron]", "O1": "2 Mn at 1.88 Å (158° apart) and 3 Ca (1 at 2.28 and 2 at 2.67 Å)", "O2": "2 Mn at 1.89 Å (163° apart) and 4 Ca (2 at 2.42 to 2.45 and 2 at 2.82 to 2.85 Å)"}, "shortest_distances_of_other_pairs_Å": {"Ca–Mn": 3.23, "Ca–Ca": 3.69, "Mn–Mn": 3.69}, "lowest_mixture_of_other_formulas": [{"formula": "Ca2Mn3O8", "space_group": "C2/m", "share_of_atoms": 0.65, "formation_energy_eV_per_atom": -2.432, "structure_is_from": "the Materials Project"}, {"formula": "Ca2MnO4", "space_group": "I4_1/acd", "share_of_atoms": 0.35, "formation_energy_eV_per_atom": -2.784, "structure_is_from": "the Materials Project"}], "energy_above_that_mixture_meV_per_atom": 32}, "measured": ["Measured on CaMnO3 (Pnma): band gap 1.55 eV (onset of optical conductivity).", "Measured on CaMnO3 (Pnma): formation enthalpy -1238 kJ/mol, or -2.566 eV/atom (powder).", "Measured on CaMnO3 (Pnma): formation enthalpy -1238 kJ/mol (powder).", "Measured on CaMnO3 (Pnma): optical gap 1.55 eV (at room temperature, from the onset of optical conductivity)."], "notes_on_the_results": {"notes": ["Through its 12 O, Ca1 shares faces with 6 Ca and 8 Mn, and corners with 8 Ca. Through its 8 O, Ca2 shares faces with 2 Ca, edges with 4 Ca and 8 Mn, and corners with 8 Ca. Through its 12 O, Ca3 shares faces with 4 Ca and 8 Mn, edges with 2 Ca, and corners with 12 Ca. Through its 6 O, Mn shares faces with 6 Ca, edges with 2 Ca, and corners with 6 Mn (Mn–O–Mn 158 to 163°).", "Another structure of this formula, one from the Materials Project in space group Pnma, lies 19 meV per atom below the crystal. That structure has a formation energy of −2.542 eV per atom and 10.4 Å³ per atom, and is listed with 20 atoms in its primitive cell. On its own mesh of k-points, that structure's gap is 1.5 eV in r²SCAN+U (a full calculation may find another magnetic order, and a gap that differs by about 1 eV). The Materials Project or the COD lists a sample in that space group.", "Occupations of the d shells' natural orbitals, out of 1 for each spin, with U = 1.7 eV on Mn: Mn, majority 0.99 × 3, 0.46 × 2 and minority 0.32 × 2, 0.16 × 2, 0.15."]}, "run_times": {"relaxation_and_ground_state": ["The learned potential PET-OMat, first guess at the structure, which DFT may not use (20 atoms): 8 s on 4 vCPUs (Intel Xeon).", "r²SCAN+U single point, 14 runs (spin-polarised): from 15 s (20 atoms, 45 k-points) to 44 s (40 atoms, 32 k-points, light settings) on 4 vCPUs (Intel Xeon), summing to 6.0 min.", "r²SCAN+U single point, 7 runs (spin-polarised): from 9 s (20 atoms, 72 k-points, light settings) to 22 s (40 atoms, 5×5×5 k-mesh) on 16 vCPUs (Intel Xeon), summing to 96 s.", "r²SCAN+U search for the lowest filling of the orbitals (20 atoms, 16 k-points, spin-polarised, light settings): 34 s on 4 vCPUs (Intel Xeon).", "r²SCAN+U relaxation, 2 runs (spin-polarised, 5 steps): 16 s (20 atoms, 5×5×5 k-mesh) and 17 s (40 atoms, 3×3×3 k-mesh) on 16 vCPUs (Intel Xeon).", "r²SCAN+U single point (20 atoms, 4×4×4 k-mesh, light settings): 20 s on 4 vCPUs (Intel Xeon).", "r²SCAN+U single point (20 atoms, 4×4×4 k-mesh, light settings): 21 s on 16 vCPUs (Intel Xeon).", "r²SCAN+U single point with band energies, 2 runs (40 atoms, 5×5×5 k-mesh, spin-polarised): 29 s (bands at 3 k-points) and 49 s (bands at 24 k-points) on 16 vCPUs (Intel Xeon).", "Together these used 89 vCPU-minutes."]}}